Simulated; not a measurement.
{"formula": "Sc3Zn", "space_group": "Immm", "property": "electric field gradients and quadrupole couplings", "method": {"name": "r²SCAN", "program": "dft", "known_error": "In our tests on 74 crystals, 83 quadrupole couplings of various elements lay typically 10% from the measured ones, and within 25% four times in five, though small ones can be far off."}, "notes": ["The gradients are for atoms at rest. Vzz is the tensor's principal value of largest size. A coupling is the size of eQVzz/h, for the isotope's tabulated quadrupole moment Q (Stone, IAEA, INDC(NDS)-0833, 2021). A site's number counts its element's sites in the structure's order."], "caution": "Some of these results are doubtful; see the notes after them.", "structure": {"cell": {"a": 3.46, "b": 4.81, "c": 10.354}, "sites": [["Sc", "2a", 0, 0, 0], ["Sc", "4j", 0.5, 0, 0.2836], ["Zn", "2c", 0.5, 0.5, 0]], "relaxed_in": "r²SCAN", "starting_structure": "a calculated one from the Alexandria database"}, "values": {"sites": {"Sc1": {"Vzz_1e21_V_per_m2": -2.08, "asymmetry": 0.67, "Vzz_axis": "along c", "isotope": "45Sc", "quadrupole_coupling_size_MHz": 11.1, "highest_NQR_line_MHz": 2.26}, "Sc2": {"Vzz_1e21_V_per_m2": 4.29, "asymmetry": 0.0, "Vzz_axis": "along b", "isotope": "45Sc", "quadrupole_coupling_size_MHz": 22.8, "highest_NQR_line_MHz": 4.89}, "Zn": {"Vzz_1e21_V_per_m2": -0.62, "asymmetry": 0.79, "isotope": "67Zn", "quadrupole_coupling_size_MHz": 1.83, "highest_NQR_line_MHz": 0.501}}}, "ground_state": {"method": "r²SCAN", "program": "dft", "energy_above_hull_meV_per_atom": 46, "magnetic_order": "none"}, "notes_on_the_results": {"notes": ["At Zn, a coarser mesh of k-points may change the gradient by up to a quarter, or by 0.04 × 10²¹ V/m² where it is small."]}, "run_times": {"this_property": ["r²SCAN single point with electric field gradients, 2 runs (4 atoms): 12 s (4,608 k-points) and 23 s (11,979 k-points) on 16 vCPUs (AMD EPYC)."]}}